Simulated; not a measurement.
{"formula": "Cs4IrO4", "space_group": "C2/m", "property": "magnetic ground state among collinear orders", "method": {"name": "r²SCAN", "program": "our DFT code", "known_error": "On insulators without a U in our tests, it told rightly whether a magnet has a net moment or is an antiferromagnet in 124 of 135, missed measured ordered moments by 0.4 μB on average, and gave an order to 9 of 22 that really have none. Its competing phases and elements may have used one too. Put on one zero, their energies agreed within 0.13 meV per atom in nine of ten, but about one magnetic run in fifty ended in another state."}, "notes": ["The moments are spins alone, and a site's is that within a sphere whose radius is about 0.4 of its atom's shortest bond. That holds only a third to three quarters of a 4d or 5d ion's spin.", "The values with spin–orbit coupling rest on a further run, with no atom moved and the spins started along c. All the others leave it out.", "The magnetic orders were compared without spin–orbit coupling, which is strong on Ir, and can change which is lowest."], "caution": "Some of these results are doubtful; see the notes after them.", "structure": {"cell": {"a": 10.432, "b": 6.727, "c": 6.739, "beta": 109.06}, "sites": [["Cs", "4i", 0.1907, 0, 0.5872], ["Cs", "4i", 0.3843, 0, 0.1559], ["Ir", "2a", 0, 0, 0], ["O", "8j", 0.108, 0.2014, 0.1797]], "relaxed_in": "r²SCAN", "starting_structure": "a calculated one from the Materials Project"}, "values": {"magnetic_order": "antiferromagnetic", "kind_of_order_is_decided_in_this_method": true, "net_moment_μB_per_formula_unit": 0.0, "site_moments_μB": {"Ir": [1.17, -1.17], "O": [0.27, -0.27]}, "with_spin_orbit": {"sizes_of_spin_moments_μB": {"Ir": 1.12, "O": 0.26}}, "without_it_on_the_same_k_points": {"sizes_of_spin_moments_μB": {"Ir": 1.17, "O": 0.27}}, "list_of_orders": [{"order": "the ground state's order (spins opposed in all of the Ir–Ir pairs at 6.21 Å and none at 6.73 Å)", "energy_meV_per_magnetic_atom": -4.8}, {"order": "spins opposed in all of the Ir–Ir pairs at 6.21 Å and half at 6.73 Å", "energy_meV_per_magnetic_atom": -3.7}, {"order": "spins opposed in half of the Ir–Ir pairs at 6.21 Å and half at 6.73 Å", "energy_meV_per_magnetic_atom": -3.3}, {"order": "spins opposed in half of the Ir–Ir pairs at 6.21 Å and all at 6.73 Å", "energy_meV_per_magnetic_atom": -2.8}, {"order": "parallel spins", "energy_meV_per_magnetic_atom": 0}]}, "ground_state": {"method": "r²SCAN", "program": "our DFT code", "energy_above_hull_meV_per_atom": 0}, "notes_on_the_results": {"notes": ["By their coarse meshes of k-points, the list's energies can be several meV off.", "An estimate puts this formula's other structure higher. It rests on a stored DFT result in VASP's r²SCAN, shifted by a fit to the scale of our DFT code's r²SCAN. Only the shift depends on a structure that a learned potential relaxed.", "Spins are opposed in all of the Ir–Ir pairs at 6.21 Å and in none at 6.73 Å. The spins form alternating (100) layers, 4.9 Å apart. With its spins parallel, the net moment is 3.00 μB per formula unit, which counts the spin outside the spheres too.", "This is the lowest state found from seven collinear starts. The list's distances and energies, per Ir, are from rougher runs with fewer k-points, on the structure relaxed from parallel spins. With the full k-points, and relaxed only where that promised a gain, this state lies 4.8 meV per Ir below parallel spins. Relaxing this order promised next to no gain, so its structure is the one to which the parallel start relaxed. The list leaves out further states, from −0.5 up.", "Without a U, the gap in r²SCAN of a compound with moments on an open d shell can be several times too narrow."]}}